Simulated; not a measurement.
{"formula": "Gd3OSF5", "space_group": "Pm", "property": "band gap", "method": {"name": "HSE06, without phonons or spin–orbit coupling", "program": "dft", "known_error": "In our tests on crystals other than halides to which it gave 4 to 6 eV, HSE06 missed 14 measured band gaps by 0.4 eV on average, nearly always too narrow, and 28 edges of absorption by as much, either way."}, "notes": ["Whether the gap is direct is judged in the zone of the magnetic cell, which is twice as large as the crystal's primitive cell and folds its bands.", "HSE06 with spin–orbit coupling isn't set up here for magnets.", "The remaining notes are on the crystal's structure and ground state.", "r²SCAN can choose the wrong magnetic order, or give one to a crystal that really has none."], "caution": "The crystal's structure or ground state is in some doubt; see the notes after the results.", "values": {"band_gap_eV": 4.69, "gap_type": "direct", "least_direct_gap_eV": 4.69, "band_gap_with_spin_orbit_eV": null}, "structure": {"cell": {"a": 9.454, "b": 3.724, "c": 9.509, "beta": 119.56}, "sites": [["Gd", "1a", 0, 0, 0], ["Gd", "1a", 0.1671, 0, 0.6868], ["Gd", "1a", 0.4516, 0, 0.1384], ["Gd", "1b", 0.2725, 0.5, 0.3755], ["Gd", "1b", 0.5725, 0.5, 0.868], ["Gd", "1b", 0.7455, 0.5, 0.5573], ["O", "1a", 0.251, 0, 0.2196], ["O", "1a", 0.4321, 0, 0.8842], ["S", "1a", 0.539, 0, 0.6039], ["S", "1b", 0.1952, 0.5, 0.9337], ["F", "1a", 0.1429, 0, 0.4336], ["F", "1a", 0.7102, 0, 0.3917], ["F", "1a", 0.7551, 0, 0.9977], ["F", "1a", 0.9152, 0, 0.7054], ["F", "1b", 0.0123, 0.5, 0.1534], ["F", "1b", 0.2983, 0.5, 0.6458], ["F", "1b", 0.4906, 0.5, 0.3184], ["F", "1b", 0.5969, 0.5, 0.1224], ["F", "1b", 0.8235, 0.5, 0.8397], ["F", "1b", 0.9892, 0.5, 0.5559]], "relaxed_in": "r²SCAN", "starting_structure": "a calculated one from the Materials Project"}, "ground_state": {"method": "r²SCAN", "program": "dft", "energy_above_hull_meV_per_atom": 1, "band_gap_eV": 3.47, "magnetic_order": "antiferromagnetic", "kind_of_order_is_decided_in_this_method": false}, "notes_on_the_results": {"notes": ["The remaining notes are on the crystal's structure and ground state.", "The magnetic order is undecided, since the lowest states are too close to rank with confidence.", "The gap depends on the order: in r²SCAN and on the same k-points, another state, with a net moment of 7.0 μB per formula unit, has a gap that is 0.07 eV narrower."]}, "run_times": {"this_property": ["HSE06 single point with band energies (40 atoms, 12 k-points, bands at 4 k-points, spin-polarised): 2.3 min on 32 vCPUs (Intel Xeon)."]}}